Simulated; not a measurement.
{"material": "amorphous Ta₀.₆Zr₀.₄O₂.₃ on 4H-SiC", "family": "amorphous insulators on GaN and silicon carbide", "design": {"channel": "4H-SiC", "host": "Ta", "guest": "Zr", "share": 0.4, "nitrogen": 0}, "what": "one periodic stack of amorphous Ta₀.₆Zr₀.₄O₂.₃ and 4H-SiC(0001), with two interfaces", "formula": "Ta18Zr12C120H24O81Si120", "method": "Quenched from the melt with the learned potential PET-MAD, and partly relaxed in r²SCAN with the channel's inner planes held. The barriers use this stack's line-up, HSE06 edges for the channel, and dielectric-dependent PBE0 edges for the vibrating glass. The channel is two mirrored halves, whose backs are capped with hydrogen and face each other across a gap.", "check_against_measurements": {"summary": "Barriers for holes were compared with 18 photoemission values from three groups, mostly of simple oxides on GaN. A change of insulator within one group's values was 0.63 eV off, against 1.03 eV for predicting no change, but among the metal oxides alone it was hardly better than predicting no change. Barriers for electrons failed the same check (1.6 eV off, no better than no change), and oxynitrides, the interface's own dipole and the other properties are unchecked.", "properties": {"barrier for holes": {"bar": "missed, with an error in a change of 0.63 eV, where 0.5 was allowed and predicting no change gives 1.03", "least_change_taken_as_resolved": "0.65 eV"}}, "failed": {"barrier for electrons": "an error in a change of 1.63 eV, against a bar of 0.50 and 1.60 for predicting no change"}}, "known_limit": "Against 12 measured cases on GaN and SiC, ten of this method's conduction edges were within about 0.8 eV, as often high as low. MgO's was about 3 eV too low, and that of an oxide of Al and Ti 1.5 eV too high. So a change in the barrier for electrons between insulators was no better than predicting none.", "caveats": ["By our own rule, a cell is partly crystallised if its cations' strongest Bragg peak is over half a perfect crystal's. Glassy ones have 0.15 to 0.4 of it, and some lie between.", "The hybrid's gaps of these glasses can miss those of real films by about 2 eV either way. Silica's is 9.9 eV against a measured 8.9 (Afanas'ev and Stesmans, 2000), and MgO's barriers on GaN are 2.3 eV for holes and 0.1 for electrons, against a measured 1.2 and 2.8 (Supardan and colleagues, 2019)."], "quench_ps": 13.8, "partly_crystallised": false, "strongest_bragg_peak_of_the_cations": 0.304, "barriers_ev": {"electrons": 0.117, "holes": 2.231}, "r2scan_gap_at_one_k_point_ev": 2.462, "largest_force_left_ev_angstrom": 0.13, "structure_from_learned_potential": {"lattice_angstrom": [[9.228, 5.328, 0.0], [-9.228, 5.328, 0.0], [0.0, 0.0, 46.33]], "sites_fractional": [["Si", 0.9991, 0.5016, 0.5907], ["Si", 0.1637, 0.8324, 0.5912], ["Si", 0.9992, 0.0017, 0.5914], ["Si", 0.1617, 0.3306, 0.5923], ["Si", 0.3304, 0.6672, 0.5926], ["Si", 0.3309, 0.1683, 0.5917], ["Si", 0.499, 0.4987, 0.5924], ["Si", 0.6622, 0.8326, 0.5916], ["Si", 0.4963, 0.9983, 0.5905], ["Si", 0.6639, 0.3303, 0.592], ["Si", 0.8288, 0.6651, 0.5906], ["Si", 0.83, 0.1696, 0.5934], ["C", 0.1664, 0.6684, 0.5775], ["C", 0.3299, 0.0008, 0.5781], ["C", 0.165, 0.167, 0.5779], ["C", 0.3304, 0.499, 0.5795], ["C", 0.4963, 0.8318, 0.5776], ["C", 0.4982, 0.3322, 0.5781], ["C", 0.6631, 0.6664, 0.5779], ["C", 0.8317, 0.0015, 0.5793], ["C", 0.6639, 0.1651, 0.5779], ["C", 0.8298, 0.4983, 0.578], ["C", 0.9977, 0.8338, 0.5779], ["C", 0.9978, 0.3329, 0.5783], ["Si", 0.167, 0.6672, 0.5371], ["Si", 0.3327, 0.0003, 0.5372], ["Si", 0.1665, 0.1668, 0.5372], ["Si", 0.3326, 0.4998, 0.5379], ["Si", 0.4992, 0.8328, 0.5371], ["Si", 0.4997, 0.333, 0.5374], ["Si", 0.6657, 0.6665, 0.5373], ["Si", 0.833, 0.0005, 0.5378], ["Si", 0.6665, 0.1665, 0.5373], ["Si", 0.8324, 0.4994, 0.5373], ["Si", 0.9997, 0.8335, 0.5372], ["Si", 0.9996, 0.3329, 0.5375], ["C", 0.1667, 0.5, 0.5237], ["C", 0.3333, 0.8333, 0.5237], ["C", 0.1667, 1.0, 0.5237], ["C", 0.3333, 0.3333, 0.5237], ["C", 0.5, 0.6667, 0.5237], ["C", 0.5, 0.1667, 0.5237], ["C", 0.6667, 0.5, 0.5237], ["C", 0.8333, 0.8333, 0.5237], ["C", 0.6667, 1.0, 0.5237], ["C", 0.8333, 0.3333, 0.5237], ["C", 0.0, 0.6667, 0.5237], ["C", 0.0, 0.1667, 0.5237], ["Si", 0.1667, 0.5, 0.4828], ["Si", 0.3333, 0.8333, 0.4828], ["Si", 0.1667, 1.0, 0.4828], ["Si", 0.3333, 0.3333, 0.4828], ["Si", 0.5, 0.6667, 0.4828], ["Si", 0.5, 0.1667, 0.4828], ["Si", 0.6667, 0.5, 0.4828], ["Si", 0.8333, 0.8333, 0.4828], ["Si", 0.6667, 1.0, 0.4828], ["Si", 0.8333, 0.3333, 0.4828], ["Si", 0.0, 0.6667, 0.4828], ["Si", 0.0, 0.1667, 0.4828], ["C", 0.1667, 0.6667, 0.4692], ["C", 0.3333, 0.0, 0.4692], ["C", 0.1667, 0.1667, 0.4692], ["C", 0.3333, 0.5, 0.4692], ["C", 0.5, 0.8333, 0.4692], ["C", 0.5, 0.3333, 0.4692], ["C", 0.6667, 0.6667, 0.4692], ["C", 0.8333, 0.0, 0.4692], ["C", 0.6667, 0.1667, 0.4692], ["C", 0.8333, 0.5, 0.4692], ["C", 0.0, 0.8333, 0.4692], ["C", 0.0, 0.3333, 0.4692], ["Si", 0.1667, 0.6667, 0.4285], ["Si", 0.3333, 0.0, 0.4285], ["Si", 0.1667, 0.1667, 0.4285], ["Si", 0.3333, 0.5, 0.4285], ["Si", 0.5, 0.8333, 0.4285], ["Si", 0.5, 0.3333, 0.4285], ["Si", 0.6667, 0.6667, 0.4285], ["Si", 0.8333, 0.0, 0.4285], ["Si", 0.6667, 0.1667, 0.4285], ["Si", 0.8333, 0.5, 0.4285], ["Si", 0.0, 0.8333, 0.4285], ["Si", 0.0, 0.3333, 0.4285], ["C", 1.0, 0.5, 0.415], ["C", 0.1667, 0.8333, 0.415], ["C", 0.0, 0.0, 0.415], ["C", 0.1667, 0.3333, 0.415], ["C", 0.3333, 0.6667, 0.415], ["C", 0.3333, 0.1667, 0.415], ["C", 0.5, 0.5, 0.415], ["C", 0.6667, 0.8333, 0.415], ["C", 0.5, 1.0, 0.415], ["C", 0.6667, 0.3333, 0.415], ["C", 0.8333, 0.6667, 0.415], ["C", 0.8333, 0.1667, 0.415], ["Si", 1.0, 0.5, 0.3741], ["Si", 0.1667, 0.8333, 0.3741], ["Si", 0.0, 0.0, 0.3741], ["Si", 0.1667, 0.3333, 0.3741], ["Si", 0.3333, 0.6667, 0.3741], ["Si", 0.3333, 0.1667, 0.3741], ["Si", 0.5, 0.5, 0.3741], ["Si", 0.6667, 0.8333, 0.3741], ["Si", 0.5, 1.0, 0.3741], ["Si", 0.6667, 0.3333, 0.3741], ["Si", 0.8333, 0.6667, 0.3741], ["Si", 0.8333, 0.1667, 0.3741], ["C", 0.1667, 0.6667, 0.3605], ["C", 0.3333, 0.0, 0.3605], ["C", 0.1667, 0.1667, 0.3605], ["C", 0.3333, 0.5, 0.3605], ["C", 0.5, 0.8333, 0.3605], ["C", 0.5, 0.3333, 0.3605], ["C", 0.6667, 0.6667, 0.3605], ["C", 0.8333, 0.0, 0.3605], ["C", 0.6667, 0.1667, 0.3605], ["C", 0.8333, 0.5, 0.3605], ["C", 0.0, 0.8333, 0.3605], ["C", 0.0, 0.3333, 0.3605], ["H", 0.1667, 0.6667, 0.3374], ["H", 0.3333, 0.0, 0.3374], ["H", 0.1667, 0.1667, 0.3374], ["H", 0.3333, 0.5, 0.3374], ["H", 0.5, 0.8333, 0.3374], ["H", 0.5, 0.3333, 0.3374], ["H", 0.6667, 0.6667, 0.3374], ["H", 0.8333, 0.0, 0.3374], ["H", 0.6667, 0.1667, 0.3374], ["H", 0.8333, 0.5, 0.3374], ["H", 0.0, 0.8333, 0.3374], ["H", 0.0, 0.3333, 0.3374], ["Si", 0.9995, 0.5019, 1.0], ["Si", 0.1716, 0.8389, 0.0005], ["Si", 0.005, 0.0079, 0.0019], ["Si", 0.1676, 0.3382, 0.0001], ["Si", 0.3407, 0.6708, 0.9999], ["Si", 0.3362, 0.1705, 0.0004], ["Si", 0.4999, 0.5017, 0.0008], ["Si", 0.679, 0.8391, 0.9976], ["Si", 0.5032, 0.006, 0.9982], ["Si", 0.668, 0.3378, 0.001], ["Si", 0.8379, 0.6706, 0.9993], ["Si", 0.8307, 0.1678, 0.9996], ["C", 0.1701, 0.669, 0.0125], ["C", 0.3372, 0.0043, 0.0137], ["C", 0.1723, 0.1745, 0.014], ["C", 0.3346, 0.5029, 0.0142], ["C", 0.5074, 0.8393, 0.0116], ["C", 0.5014, 0.3364, 0.0141], ["C", 0.6694, 0.6686, 0.0126], ["C", 0.836, 0.0047, 0.0141], ["C", 0.6665, 0.1703, 0.0137], ["C", 0.8352, 0.5039, 0.0139], ["C", 0.0026, 0.8364, 0.0136], ["C", 1.0, 0.3351, 0.0129], ["Si", 0.1673, 0.6669, 0.0539], ["Si", 0.3344, 0.0009, 0.0543], ["Si", 0.1679, 0.1684, 0.0545], ["Si", 0.3335, 0.5003, 0.0546], ["Si", 0.502, 0.8349, 0.0533], ["Si", 0.5001, 0.3337, 0.0546], ["Si", 0.6673, 0.6673, 0.0538], ["Si", 0.833, 0.0006, 0.0543], ["Si", 0.6662, 0.1668, 0.0542], ["Si", 0.8335, 0.5007, 0.0544], ["Si", 0.0001, 0.8333, 0.0543], ["Si", 0.9997, 0.3333, 0.054], ["C", 0.1667, 0.5, 0.0678], ["C", 0.3333, 0.8333, 0.0678], ["C", 0.1667, 1.0, 0.0678], ["C", 0.3333, 0.3333, 0.0678], ["C", 0.5, 0.6667, 0.0678], ["C", 0.5, 0.1667, 0.0678], ["C", 0.6667, 0.5, 0.0678], ["C", 0.8333, 0.8333, 0.0678], ["C", 0.6667, 1.0, 0.0678], ["C", 0.8333, 0.3333, 0.0678], ["C", 0.0, 0.6667, 0.0678], ["C", 0.0, 0.1667, 0.0678], ["Si", 0.1667, 0.5, 0.1087], ["Si", 0.3333, 0.8333, 0.1087], ["Si", 0.1667, 1.0, 0.1087], ["Si", 0.3333, 0.3333, 0.1087], ["Si", 0.5, 0.6667, 0.1087], ["Si", 0.5, 0.1667, 0.1087], ["Si", 0.6667, 0.5, 0.1087], ["Si", 0.8333, 0.8333, 0.1087], ["Si", 0.6667, 1.0, 0.1087], ["Si", 0.8333, 0.3333, 0.1087], ["Si", 0.0, 0.6667, 0.1087], ["Si", 0.0, 0.1667, 0.1087], ["C", 0.1667, 0.6667, 0.1223], ["C", 0.3333, 0.0, 0.1223], ["C", 0.1667, 0.1667, 0.1223], ["C", 0.3333, 0.5, 0.1223], ["C", 0.5, 0.8333, 0.1223], ["C", 0.5, 0.3333, 0.1223], ["C", 0.6667, 0.6667, 0.1223], ["C", 0.8333, 0.0, 0.1223], ["C", 0.6667, 0.1667, 0.1223], ["C", 0.8333, 0.5, 0.1223], ["C", 0.0, 0.8333, 0.1223], ["C", 0.0, 0.3333, 0.1223], ["Si", 0.1667, 0.6667, 0.1631], ["Si", 0.3333, 0.0, 0.1631], ["Si", 0.1667, 0.1667, 0.1631], ["Si", 0.3333, 0.5, 0.1631], ["Si", 0.5, 0.8333, 0.1631], ["Si", 0.5, 0.3333, 0.1631], ["Si", 0.6667, 0.6667, 0.1631], ["Si", 0.8333, 0.0, 0.1631], ["Si", 0.6667, 0.1667, 0.1631], ["Si", 0.8333, 0.5, 0.1631], ["Si", 0.0, 0.8333, 0.1631], ["Si", 0.0, 0.3333, 0.1631], ["C", 1.0, 0.5, 0.1765], ["C", 0.1667, 0.8333, 0.1765], ["C", 0.0, 0.0, 0.1765], ["C", 0.1667, 0.3333, 0.1765], ["C", 0.3333, 0.6667, 0.1765], ["C", 0.3333, 0.1667, 0.1765], ["C", 0.5, 0.5, 0.1765], ["C", 0.6667, 0.8333, 0.1765], ["C", 0.5, 1.0, 0.1765], ["C", 0.6667, 0.3333, 0.1765], ["C", 0.8333, 0.6667, 0.1765], ["C", 0.8333, 0.1667, 0.1765], ["Si", 1.0, 0.5, 0.2174], ["Si", 0.1667, 0.8333, 0.2174], ["Si", 0.0, 0.0, 0.2174], ["Si", 0.1667, 0.3333, 0.2174], ["Si", 0.3333, 0.6667, 0.2174], ["Si", 0.3333, 0.1667, 0.2174], ["Si", 0.5, 0.5, 0.2174], ["Si", 0.6667, 0.8333, 0.2174], ["Si", 0.5, 1.0, 0.2174], ["Si", 0.6667, 0.3333, 0.2174], ["Si", 0.8333, 0.6667, 0.2174], ["Si", 0.8333, 0.1667, 0.2174], ["C", 0.1667, 0.6667, 0.231], ["C", 0.3333, 0.0, 0.231], ["C", 0.1667, 0.1667, 0.231], ["C", 0.3333, 0.5, 0.231], ["C", 0.5, 0.8333, 0.231], ["C", 0.5, 0.3333, 0.231], ["C", 0.6667, 0.6667, 0.231], ["C", 0.8333, 0.0, 0.231], ["C", 0.6667, 0.1667, 0.231], ["C", 0.8333, 0.5, 0.231], ["C", 0.0, 0.8333, 0.231], ["C", 0.0, 0.3333, 0.231], ["H", 0.1667, 0.6667, 0.2541], ["H", 0.3333, 0.0, 0.2541], ["H", 0.1667, 0.1667, 0.2541], ["H", 0.3333, 0.5, 0.2541], ["H", 0.5, 0.8333, 0.2541], ["H", 0.5, 0.3333, 0.2541], ["H", 0.6667, 0.6667, 0.2541], ["H", 0.8333, 0.0, 0.2541], ["H", 0.6667, 0.1667, 0.2541], ["H", 0.8333, 0.5, 0.2541], ["H", 0.0, 0.8333, 0.2541], ["H", 0.0, 0.3333, 0.2541], ["O", 0.8625, 0.0569, 0.9167], ["O", 0.48, 0.4846, 0.9651], ["O", 0.9639, 0.2595, 0.7557], ["Ta", 0.5612, 0.3393, 0.7666], ["Zr", 0.387, 0.5185, 0.702], ["Zr", 0.7562, 0.2437, 0.6641], ["O", 0.4361, 0.1588, 0.7462], ["O", 0.9181, 0.5223, 0.7279], ["Ta", 0.2097, 0.8103, 0.8182], ["Ta", 0.382, 0.9773, 0.7608], ["Zr", 0.9752, 0.8164, 0.6525], ["O", 0.4525, 0.6192, 0.7406], ["O", 0.1889, 0.8546, 0.9656], ["O", 0.9906, 0.6467, 0.9115], ["O", 0.5071, 0.4886, 0.627], ["O", 0.7158, 0.4171, 0.863], ["O", 0.2508, 0.568, 0.9091], ["O", 0.3331, 0.8288, 0.6714], ["O", 0.143, 0.814, 0.8546], ["Zr", 0.139, 0.6135, 0.6585], ["Ta", 0.1685, 0.2592, 0.7651], ["O", 0.8118, 0.3405, 0.9159], ["O", 0.6584, 0.3208, 0.6273], ["Ta", 0.4392, 0.6578, 0.838], ["Ta", 0.3301, 0.6149, 0.769], ["Ta", 0.1493, 0.1763, 0.657], ["O", 0.4815, 0.9871, 0.6258], ["O", 0.717, 0.8444, 0.9635], ["O", 0.6492, 0.0187, 0.6723], ["O", 0.8086, 0.1631, 0.965], ["O", 0.3741, 0.3853, 0.9171], ["O", 0.0228, 0.474, 0.8731], ["Zr", 0.7874, 0.5899, 0.7049], ["Zr", 0.676, 0.11, 0.9311], ["Ta", 0.2831, 0.9859, 0.9344], ["O", 0.8242, 0.1832, 0.6281], ["O", 0.0117, 0.6842, 0.6775], ["O", 0.547, 0.9763, 0.7481], ["Zr", 0.0459, 0.6963, 0.7517], ["O", 0.9804, 0.5007, 0.9648], ["Ta", 0.8308, 0.333, 0.8716], ["O", 0.1714, 0.3574, 0.964], ["O", 0.0177, 0.0217, 0.9677], ["O", 0.5077, 0.1785, 0.674], ["O", 0.3188, 0.3202, 0.6755], ["O", 0.2741, 0.6828, 0.8412], ["O", 0.6881, 0.2579, 0.7689], ["O", 0.1597, 0.8336, 0.6272], ["O", 0.1623, 0.0057, 0.6721], ["O", 0.3094, 0.9947, 0.7999], ["O", 0.3308, 0.7849, 0.7856], ["Zr", 0.3452, 0.0085, 0.6563], ["O", 0.013, 0.0081, 0.6276], ["O", 0.797, 0.9798, 0.7328], ["O", 0.1644, 0.5904, 0.7469], ["O", 0.7267, 0.1345, 0.8813], ["O", 0.1503, 0.3053, 0.6278], ["O", 0.2972, 0.8584, 0.9095], ["O", 0.2267, 0.8709, 0.7373], ["Ta", 0.5025, 0.34, 0.9368], ["O", 0.204, 0.3682, 0.7294], ["O", 0.8509, 0.6712, 0.9634], ["O", 0.067, 0.1651, 0.8014], ["O", 0.504, 0.7111, 0.6819], ["O", 0.0933, 0.079, 0.7433], ["Ta", 0.7524, 0.1358, 0.75], ["O", 0.9677, 0.3876, 0.6751], ["O", 0.3254, 0.1686, 0.6281], ["O", 0.4147, 0.208, 0.8501], ["Zr", 0.5396, 0.3759, 0.6583], ["O", 0.4525, 0.5016, 0.8537], ["O", 0.352, 0.6565, 0.9647], ["O", 0.755, 0.0445, 0.7897], ["O", 0.0111, 0.5137, 0.6252], ["O", 0.5839, 0.9147, 0.9122], ["Ta", 0.7282, 0.9358, 0.8856], ["O", 0.7904, 0.2269, 0.7136], ["O", 0.8472, 0.8077, 0.6861], ["O", 0.595, 0.41, 0.8057], ["O", 0.671, 0.4861, 0.92], ["O", 0.3477, 0.1762, 0.9647], ["O", 0.0094, 0.1217, 0.6867], ["O", 0.6647, 0.352, 0.9652], ["O", 0.3627, 0.315, 0.7707], ["Ta", 0.8913, 0.1283, 0.8179], ["O", 0.4784, 0.1659, 0.9196], ["O", 0.2153, 0.5424, 0.6908], ["O", 0.6612, 0.492, 0.7431], ["O", 0.7423, 0.4318, 0.6767], ["Ta", 0.9406, 0.9625, 0.7171], ["O", 0.6449, 0.8319, 0.6265], ["O", 0.5035, 0.0184, 0.9627], ["Ta", 0.8561, 0.5199, 0.9371], ["Ta", 0.543, 0.3868, 0.8446], ["O", 0.7743, 0.7992, 0.8983], ["O", 0.8549, 0.0102, 0.8492], ["Ta", 0.5214, 0.8449, 0.6555], ["O", 0.8684, 0.2788, 0.8331], ["O", 0.8319, 0.6748, 0.6257], ["O", 0.2185, 0.4434, 0.7882], ["O", 0.3288, 0.6756, 0.6282], ["O", 0.9269, 0.7816, 0.7349], ["O", 0.4875, 0.6698, 0.8003], ["O", 0.1192, 0.975, 0.9206], ["Ta", 0.31, 0.4989, 0.9393], ["Zr", 0.0237, 0.4024, 0.7174], ["O", 0.5761, 0.5182, 0.6915], ["Zr", 0.893, 0.9037, 0.9355], ["Zr", 0.1623, 0.6819, 0.8863], ["O", 0.5747, 0.8189, 0.8555], ["O", 0.0446, 0.7094, 0.7961]]}, "structure_after_r2scan": {"lattice_angstrom": [[9.228, 5.328, 0.0], [-9.228, 5.328, 0.0], [0.0, 0.0, 46.33]], "sites_fractional": [["Si", 0.9992, 0.4992, 0.5906], ["Si", 0.1639, 0.83, 0.5909], ["Si", 0.9986, 0.9991, 0.5912], ["Si", 0.1617, 0.3279, 0.5921], ["Si", 0.3304, 0.6644, 0.5923], ["Si", 0.3308, 0.1656, 0.5915], ["Si", 0.499, 0.4961, 0.5923], ["Si", 0.6618, 0.8301, 0.5912], ["Si", 0.4961, 0.9955, 0.5904], ["Si", 0.6641, 0.3279, 0.5916], ["Si", 0.8282, 0.6624, 0.5904], ["Si", 0.8298, 0.167, 0.5929], ["C", 0.1662, 0.666, 0.5776], ["C", 0.3302, 0.9988, 0.5781], ["C", 0.1648, 0.1646, 0.5779], ["C", 0.3304, 0.4965, 0.5796], ["C", 0.4962, 0.8297, 0.5774], ["C", 0.498, 0.33, 0.5781], ["C", 0.6629, 0.6643, 0.5779], ["C", 0.8314, 0.9992, 0.5793], ["C", 0.6635, 0.1626, 0.5778], ["C", 0.8302, 0.4964, 0.5779], ["C", 0.9974, 0.8315, 0.5779], ["C", 0.9979, 0.3309, 0.5783], ["Si", 0.167, 0.6668, 0.5371], ["Si", 0.3328, 0.0, 0.5371], ["Si", 0.1665, 0.1664, 0.5371], ["Si", 0.3326, 0.4993, 0.5379], ["Si", 0.499, 0.8323, 0.537], ["Si", 0.4996, 0.3325, 0.5374], ["Si", 0.6656, 0.666, 0.5372], ["Si", 0.833, 0.0001, 0.5377], ["Si", 0.6663, 0.166, 0.5373], ["Si", 0.8325, 0.499, 0.5372], ["Si", 0.9996, 0.8331, 0.5371], ["Si", 0.9996, 0.3326, 0.5375], ["C", 0.1667, 0.5, 0.5237], ["C", 0.3333, 0.8333, 0.5237], ["C", 0.1667, 1.0, 0.5237], ["C", 0.3333, 0.3333, 0.5237], ["C", 0.5, 0.6667, 0.5237], ["C", 0.5, 0.1667, 0.5237], ["C", 0.6667, 0.5, 0.5237], ["C", 0.8333, 0.8333, 0.5237], ["C", 0.6667, 1.0, 0.5237], ["C", 0.8333, 0.3333, 0.5237], ["C", 0.0, 0.6667, 0.5237], ["C", 0.0, 0.1667, 0.5237], ["Si", 0.1667, 0.5, 0.4828], ["Si", 0.3333, 0.8333, 0.4828], ["Si", 0.1667, 1.0, 0.4828], ["Si", 0.3333, 0.3333, 0.4828], ["Si", 0.5, 0.6667, 0.4828], ["Si", 0.5, 0.1667, 0.4828], ["Si", 0.6667, 0.5, 0.4828], ["Si", 0.8333, 0.8333, 0.4828], ["Si", 0.6667, 1.0, 0.4828], ["Si", 0.8333, 0.3333, 0.4828], ["Si", 0.0, 0.6667, 0.4828], ["Si", 0.0, 0.1667, 0.4828], ["C", 0.1667, 0.6667, 0.4692], ["C", 0.3333, 0.0, 0.4692], ["C", 0.1667, 0.1667, 0.4692], ["C", 0.3333, 0.5, 0.4692], ["C", 0.5, 0.8333, 0.4692], ["C", 0.5, 0.3333, 0.4692], ["C", 0.6667, 0.6667, 0.4692], ["C", 0.8333, 0.0, 0.4692], ["C", 0.6667, 0.1667, 0.4692], ["C", 0.8333, 0.5, 0.4692], ["C", 0.0, 0.8333, 0.4692], ["C", 0.0, 0.3333, 0.4692], ["Si", 0.1667, 0.6667, 0.4285], ["Si", 0.3333, 0.0, 0.4285], ["Si", 0.1667, 0.1667, 0.4285], ["Si", 0.3333, 0.5, 0.4285], ["Si", 0.5, 0.8333, 0.4285], ["Si", 0.5, 0.3333, 0.4285], ["Si", 0.6667, 0.6667, 0.4285], ["Si", 0.8333, 0.0, 0.4285], ["Si", 0.6667, 0.1667, 0.4285], ["Si", 0.8333, 0.5, 0.4285], ["Si", 0.0, 0.8333, 0.4285], ["Si", 0.0, 0.3333, 0.4285], ["C", 1.0, 0.5, 0.415], ["C", 0.1667, 0.8333, 0.415], ["C", 0.0, 0.0, 0.415], ["C", 0.1667, 0.3333, 0.415], ["C", 0.3333, 0.6667, 0.415], ["C", 0.3333, 0.1667, 0.415], ["C", 0.5, 0.5, 0.415], ["C", 0.6667, 0.8333, 0.415], ["C", 0.5, 1.0, 0.415], ["C", 0.6667, 0.3333, 0.415], ["C", 0.8333, 0.6667, 0.415], ["C", 0.8333, 0.1667, 0.415], ["Si", 1.0, 0.5, 0.3741], ["Si", 0.1667, 0.8333, 0.3741], ["Si", 0.0, 0.0, 0.3741], ["Si", 0.1667, 0.3333, 0.3741], ["Si", 0.3333, 0.6667, 0.3741], ["Si", 0.3333, 0.1667, 0.3741], ["Si", 0.5, 0.5, 0.3741], ["Si", 0.6667, 0.8333, 0.3741], ["Si", 0.5, 1.0, 0.3741], ["Si", 0.6667, 0.3333, 0.3741], ["Si", 0.8333, 0.6667, 0.3741], ["Si", 0.8333, 0.1667, 0.3741], ["C", 0.1667, 0.6667, 0.3605], ["C", 0.3333, 0.0, 0.3605], ["C", 0.1667, 0.1667, 0.3605], ["C", 0.3333, 0.5, 0.3605], ["C", 0.5, 0.8333, 0.3605], ["C", 0.5, 0.3333, 0.3605], ["C", 0.6667, 0.6667, 0.3605], ["C", 0.8333, 0.0, 0.3605], ["C", 0.6667, 0.1667, 0.3605], ["C", 0.8333, 0.5, 0.3605], ["C", 0.0, 0.8333, 0.3605], ["C", 0.0, 0.3333, 0.3605], ["H", 0.1667, 0.6667, 0.3374], ["H", 0.3333, 0.0, 0.3374], ["H", 0.1667, 0.1667, 0.3374], ["H", 0.3333, 0.5, 0.3374], ["H", 0.5, 0.8333, 0.3374], ["H", 0.5, 0.3333, 0.3374], ["H", 0.6667, 0.6667, 0.3374], ["H", 0.8333, 0.0, 0.3374], ["H", 0.6667, 0.1667, 0.3374], ["H", 0.8333, 0.5, 0.3374], ["H", 0.0, 0.8333, 0.3374], ["H", 0.0, 0.3333, 0.3374], ["Si", 0.9982, 0.4996, 0.0004], ["Si", 0.1712, 0.8375, 0.0004], ["Si", 0.0037, 0.005, 0.0017], ["Si", 0.1664, 0.3364, 0.0005], ["Si", 0.3394, 0.6692, 1.0], ["Si", 0.3351, 0.1677, 0.0005], ["Si", 0.4985, 0.4998, 0.0008], ["Si", 0.6767, 0.8372, 0.9981], ["Si", 0.5045, 0.0044, 0.9976], ["Si", 0.6668, 0.3358, 0.001], ["Si", 0.8369, 0.6682, 0.9993], ["Si", 0.8327, 0.1666, 0.0002], ["C", 0.1692, 0.6676, 0.0124], ["C", 0.3377, 0.0025, 0.0134], ["C", 0.1709, 0.172, 0.0137], ["C", 0.3339, 0.5014, 0.0142], ["C", 0.5062, 0.8376, 0.0116], ["C", 0.5003, 0.3347, 0.014], ["C", 0.6685, 0.6668, 0.0124], ["C", 0.8357, 0.0026, 0.0143], ["C", 0.6671, 0.1691, 0.0134], ["C", 0.8341, 0.5021, 0.0139], ["C", 0.0022, 0.8345, 0.0135], ["C", 1.0, 0.3342, 0.0133], ["Si", 0.1671, 0.6666, 0.0539], ["Si", 0.3347, 0.0006, 0.0541], ["Si", 0.1676, 0.168, 0.0545], ["Si", 0.3332, 0.5, 0.0546], ["Si", 0.5016, 0.8346, 0.0534], ["Si", 0.4998, 0.3333, 0.0546], ["Si", 0.6671, 0.6668, 0.0538], ["Si", 0.8331, 0.0001, 0.0544], ["Si", 0.6661, 0.1665, 0.0541], ["Si", 0.8332, 0.5005, 0.0545], ["Si", 0.9999, 0.8329, 0.0542], ["Si", 0.9998, 0.3331, 0.0543], ["C", 0.1667, 0.5, 0.0678], ["C", 0.3333, 0.8333, 0.0678], ["C", 0.1667, 1.0, 0.0678], ["C", 0.3333, 0.3333, 0.0678], ["C", 0.5, 0.6667, 0.0678], ["C", 0.5, 0.1667, 0.0678], ["C", 0.6667, 0.5, 0.0678], ["C", 0.8333, 0.8333, 0.0678], ["C", 0.6667, 1.0, 0.0678], ["C", 0.8333, 0.3333, 0.0678], ["C", 0.0, 0.6667, 0.0678], ["C", 0.0, 0.1667, 0.0678], ["Si", 0.1667, 0.5, 0.1087], ["Si", 0.3333, 0.8333, 0.1087], ["Si", 0.1667, 1.0, 0.1087], ["Si", 0.3333, 0.3333, 0.1087], ["Si", 0.5, 0.6667, 0.1087], ["Si", 0.5, 0.1667, 0.1087], ["Si", 0.6667, 0.5, 0.1087], ["Si", 0.8333, 0.8333, 0.1087], ["Si", 0.6667, 1.0, 0.1087], ["Si", 0.8333, 0.3333, 0.1087], ["Si", 0.0, 0.6667, 0.1087], ["Si", 0.0, 0.1667, 0.1087], ["C", 0.1667, 0.6667, 0.1223], ["C", 0.3333, 0.0, 0.1223], ["C", 0.1667, 0.1667, 0.1223], ["C", 0.3333, 0.5, 0.1223], ["C", 0.5, 0.8333, 0.1223], ["C", 0.5, 0.3333, 0.1223], ["C", 0.6667, 0.6667, 0.1223], ["C", 0.8333, 0.0, 0.1223], ["C", 0.6667, 0.1667, 0.1223], ["C", 0.8333, 0.5, 0.1223], ["C", 0.0, 0.8333, 0.1223], ["C", 0.0, 0.3333, 0.1223], ["Si", 0.1667, 0.6667, 0.1631], ["Si", 0.3333, 0.0, 0.1631], ["Si", 0.1667, 0.1667, 0.1631], ["Si", 0.3333, 0.5, 0.1631], ["Si", 0.5, 0.8333, 0.1631], ["Si", 0.5, 0.3333, 0.1631], ["Si", 0.6667, 0.6667, 0.1631], ["Si", 0.8333, 0.0, 0.1631], ["Si", 0.6667, 0.1667, 0.1631], ["Si", 0.8333, 0.5, 0.1631], ["Si", 0.0, 0.8333, 0.1631], ["Si", 0.0, 0.3333, 0.1631], ["C", 1.0, 0.5, 0.1765], ["C", 0.1667, 0.8333, 0.1765], ["C", 0.0, 0.0, 0.1765], ["C", 0.1667, 0.3333, 0.1765], ["C", 0.3333, 0.6667, 0.1765], ["C", 0.3333, 0.1667, 0.1765], ["C", 0.5, 0.5, 0.1765], ["C", 0.6667, 0.8333, 0.1765], ["C", 0.5, 1.0, 0.1765], ["C", 0.6667, 0.3333, 0.1765], ["C", 0.8333, 0.6667, 0.1765], ["C", 0.8333, 0.1667, 0.1765], ["Si", 1.0, 0.5, 0.2174], ["Si", 0.1667, 0.8333, 0.2174], ["Si", 0.0, 0.0, 0.2174], ["Si", 0.1667, 0.3333, 0.2174], ["Si", 0.3333, 0.6667, 0.2174], ["Si", 0.3333, 0.1667, 0.2174], ["Si", 0.5, 0.5, 0.2174], ["Si", 0.6667, 0.8333, 0.2174], ["Si", 0.5, 1.0, 0.2174], ["Si", 0.6667, 0.3333, 0.2174], ["Si", 0.8333, 0.6667, 0.2174], ["Si", 0.8333, 0.1667, 0.2174], ["C", 0.1667, 0.6667, 0.231], ["C", 0.3333, 0.0, 0.231], ["C", 0.1667, 0.1667, 0.231], ["C", 0.3333, 0.5, 0.231], ["C", 0.5, 0.8333, 0.231], ["C", 0.5, 0.3333, 0.231], ["C", 0.6667, 0.6667, 0.231], ["C", 0.8333, 0.0, 0.231], ["C", 0.6667, 0.1667, 0.231], ["C", 0.8333, 0.5, 0.231], ["C", 0.0, 0.8333, 0.231], ["C", 0.0, 0.3333, 0.231], ["H", 0.1667, 0.6667, 0.2541], ["H", 0.3333, 0.0, 0.2541], ["H", 0.1667, 0.1667, 0.2541], ["H", 0.3333, 0.5, 0.2541], ["H", 0.5, 0.8333, 0.2541], ["H", 0.5, 0.3333, 0.2541], ["H", 0.6667, 0.6667, 0.2541], ["H", 0.8333, 0.0, 0.2541], ["H", 0.6667, 0.1667, 0.2541], ["H", 0.8333, 0.5, 0.2541], ["H", 0.0, 0.8333, 0.2541], ["H", 0.0, 0.3333, 0.2541], ["O", 0.8542, 0.0312, 0.9176], ["O", 0.4756, 0.4813, 0.965], ["O", 0.9665, 0.2418, 0.7548], ["Ta", 0.5608, 0.3182, 0.7652], ["Zr", 0.3918, 0.5102, 0.7018], ["Zr", 0.7567, 0.2351, 0.6635], ["O", 0.4363, 0.1391, 0.7443], ["O", 0.9222, 0.5091, 0.7267], ["Ta", 0.212, 0.7908, 0.8174], ["Ta", 0.3839, 0.9578, 0.7594], ["Zr", 0.9765, 0.8089, 0.6515], ["O", 0.4588, 0.6113, 0.7402], ["O", 0.1875, 0.8526, 0.9654], ["O", 0.9822, 0.6321, 0.912], ["O", 0.5068, 0.4843, 0.6271], ["O", 0.6939, 0.3744, 0.8628], ["O", 0.2405, 0.5572, 0.9096], ["O", 0.3316, 0.82, 0.6713], ["O", 0.1422, 0.7966, 0.8534], ["Zr", 0.1386, 0.602, 0.6586], ["Ta", 0.1685, 0.2415, 0.7654], ["O", 0.8052, 0.3218, 0.9165], ["O", 0.6585, 0.3162, 0.6269], ["Ta", 0.4271, 0.6202, 0.8376], ["Ta", 0.3307, 0.5946, 0.7686], ["Ta", 0.151, 0.1714, 0.6565], ["O", 0.4798, 0.9808, 0.6258], ["O", 0.7098, 0.8435, 0.9635], ["O", 0.6448, 0.0095, 0.6718], ["O", 0.82, 0.1624, 0.9655], ["O", 0.3712, 0.3854, 0.9171], ["O", 0.0106, 0.4618, 0.8732], ["Zr", 0.7906, 0.5789, 0.7043], ["Zr", 0.6899, 0.083, 0.9318], ["Ta", 0.2752, 0.9798, 0.9333], ["O", 0.8242, 0.1777, 0.6278], ["O", 0.0125, 0.6758, 0.6768], ["O", 0.5501, 0.9581, 0.7465], ["Zr", 0.0468, 0.68, 0.7513], ["O", 0.9754, 0.4935, 0.9652], ["Ta", 0.8237, 0.31, 0.8724], ["O", 0.1674, 0.353, 0.9642], ["O", 0.0138, 0.0125, 0.9673], ["O", 0.5081, 0.1724, 0.6732], ["O", 0.3207, 0.3131, 0.6753], ["O", 0.2729, 0.663, 0.8399], ["O", 0.6872, 0.2365, 0.7676], ["O", 0.1609, 0.8312, 0.627], ["O", 0.1614, 0.9989, 0.672], ["O", 0.3126, 0.974, 0.798], ["O", 0.334, 0.7665, 0.7841], ["Zr", 0.3442, 0.0002, 0.6564], ["O", 0.0131, 0.0032, 0.6275], ["O", 0.8004, 0.9623, 0.7322], ["O", 0.1621, 0.5698, 0.7474], ["O", 0.7308, 0.1116, 0.8825], ["O", 0.1506, 0.3017, 0.6278], ["O", 0.2897, 0.8488, 0.9093], ["O", 0.2295, 0.8494, 0.7358], ["Ta", 0.4949, 0.3336, 0.9367], ["O", 0.212, 0.3607, 0.7307], ["O", 0.8467, 0.667, 0.9629], ["O", 0.0649, 0.146, 0.8012], ["O", 0.5033, 0.7004, 0.681], ["O", 0.0984, 0.0652, 0.7428], ["Ta", 0.7536, 0.1159, 0.749], ["O", 0.9689, 0.3783, 0.675], ["O", 0.3241, 0.1635, 0.6282], ["O", 0.3973, 0.1588, 0.8465], ["Zr", 0.5415, 0.3698, 0.6573], ["O", 0.4267, 0.4516, 0.8501], ["O", 0.3501, 0.6554, 0.9647], ["O", 0.755, 0.0314, 0.7893], ["O", 0.0107, 0.5089, 0.6253], ["O", 0.577, 0.887, 0.9111], ["Ta", 0.7225, 0.9058, 0.8855], ["O", 0.7937, 0.2116, 0.7131], ["O", 0.85, 0.799, 0.6855], ["O", 0.5908, 0.3762, 0.805], ["O", 0.6671, 0.4745, 0.9194], ["O", 0.3463, 0.1701, 0.9647], ["O", 0.0131, 0.1165, 0.687], ["O", 0.6612, 0.3504, 0.9652], ["O", 0.3623, 0.293, 0.7704], ["Ta", 0.8883, 0.1054, 0.8182], ["O", 0.4491, 0.1609, 0.9169], ["O", 0.2161, 0.5275, 0.6906], ["O", 0.6627, 0.4739, 0.7423], ["O", 0.7445, 0.4229, 0.6761], ["Ta", 0.9465, 0.9507, 0.7161], ["O", 0.6445, 0.8266, 0.6262], ["O", 0.5123, 0.0167, 0.9618], ["Ta", 0.8466, 0.5019, 0.9373], ["Ta", 0.522, 0.3401, 0.8431], ["O", 0.7773, 0.7778, 0.8993], ["O", 0.8411, 0.9786, 0.8486], ["Ta", 0.519, 0.8353, 0.6551], ["O", 0.8692, 0.2554, 0.8345], ["O", 0.8302, 0.6684, 0.6256], ["O", 0.2216, 0.4253, 0.7891], ["O", 0.3291, 0.6707, 0.6281], ["O", 0.9324, 0.7692, 0.7341], ["O", 0.4866, 0.6507, 0.8004], ["O", 0.1088, 0.9626, 0.9197], ["Ta", 0.3063, 0.4954, 0.9401], ["Zr", 0.026, 0.3866, 0.7173], ["O", 0.5811, 0.5123, 0.6909], ["Zr", 0.8864, 0.8778, 0.9374], ["Zr", 0.1545, 0.6701, 0.8869], ["O", 0.5666, 0.7683, 0.8578], ["O", 0.0464, 0.6868, 0.7956]]}, "definitions": "The barrier for holes is the channel's valence edge less the insulator's, and that for electrons is the insulator's conduction edge less the channel's. By our own rule, the glass's valence edge passes over one filled level for every 20 anions, which in oxides usually puts it 0.2 to 0.7 eV under the highest, and with nitrogen can put it further. Its conduction edge passes over up to as many empty levels that are spread over fewer than ten atoms.", "run_times": ["r²SCAN and HSE06 on the channel's crystal (8 atoms): 8 s on 16 vCPUs (Intel Xeon).", "melt, quench and vibrations of the glass with PET-MAD, 6 runs (99 atoms): 1,758 to 2,033 s each on 4 vCPUs (AMD EPYC).", "r²SCAN relaxation of the glass in the DFT code, 6 runs (99 atoms): 160 to 727 s each on 16 vCPUs (AMD EPYC, Intel Xeon).", "levels of the glass in the DFT code, once with HSE06 and twice with dielectric-dependent PBE0, 6 runs (99 atoms): 276 to 419 s each on 16 vCPUs (AMD EPYC, Intel Xeon).", "melt and quench of the insulator on the channel with PET-MAD, 10 runs (279 atoms): 811 to 1,523 s each on 16 vCPUs (AMD EPYC).", "r²SCAN relaxation of the stack in the DFT code, 10 runs (375 atoms): 249 to 514 s each on 16 vCPUs (Intel Xeon)."]}